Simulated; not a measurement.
{"material": "ZrO2 with Ba on 3.12% of the cation sites and compensating vacancies on 1.56% of the O sites, as a (001) film at +1% biaxial strain", "wanted": "its permittivity, stiffness and piezoelectric constants", "series": ["Fluorite oxides with 1 Ba on cation sites and 1 anion vacancy, in a cell of 32 formula units, as a (001) film at +1% strain: the host changes", "ZrO2 with 1 X on cation sites and 1 anion vacancy, in a cell of 32 formula units, as a (001) film at +1% strain: the element X changes", "ZrO2 with 1 Ba on cation sites and 1 anion vacancy, in a cell of 32 formula units, as a (001) film: the strain changes"], "method": "Plane-wave PAW DFT in our DFT code, at 0 K, in a neutral periodic cell of 32 formula units, Zr31BaO63, with a smooth cutoff centred at 570 eV (510 in HSE06). Structures were searched with the learned potential PET-MAD, and relaxed on the forces of r²SCAN+rVV10. The cations are in one fixed quasi-random arrangement. Vacancies and guest anions are on the lowest sites that a search of each stress-free phase found. The search for the tetragonal phase leans against forms in which Hf and Zr lose their eighth bond, so such a form can lie lower. The film is a bulk cell with no surfaces, whose plane is held at this strain from the same composition's stress-free polar phase (positive is tensile). It can stretch and shear out of that plane. The other phases are clamped to that plane, each in the lowest of the orientations that fit it best. One that wasn't found may last in an orientation that fits less well. Values in r²SCAN, PBEsol and LDA are each relaxed again in that functional, on its own lattice. Gaps are between the last filled and the first empty level on four k-points that include Γ, after a search for lower electronic states, and HSE06's are on the r²SCAN+rVV10 structures. Optical permittivities and Born charges are by perturbation theory, on k-points that our DFT code refines. The ions' harmonic response, the stiffness and the Berry phases are by finite differences on the k-point (¼, ¼, ¼).", "definitions": "Permittivities are relative and at fixed strain, stiffnesses are at fixed field, and piezoelectric constants are the proper ones. All are those of one domain, with no part from moving walls, hopping defects or a change of phase. Axes 1, 2 and 3 are x, y and z, which lie along or near each cell's a, b and c. In the polar phase a is the long axis, and c points along the polarisation as counted from the fluorite structure. The tetragonal phase has a cell like the fluorite's, and its fourfold axis is that of its largest shift, which is usually a. d33f is along the normal of the film, with the plane across it clamped. A mean is a third of the trace. Stiffnesses are the slopes of the stress in the strained state, and C13 is that of σ3. The effective polar frequency is that at which one vibration with all the Born charges' strength would give the ions' part of the permittivity. The shifts are means along axis 3, for a field or a strain along it, and linearity is tested only there. Coordinations are Hoppe's effective ones.", "known_errors": ["Mean errors of r²SCAN+rVV10 against measurements at room temperature, with marks that were set beforehand: monoclinic and polar fluorites' static permittivity, 17% on 4 values (mark 25%); bulk yttria-stabilised zirconia's static permittivity, 21% on 4 values (mark 20%) and 44% on 1 change with doping, which misses; doped tetragonal and cubic films' static permittivity, 41% on 6 values (mark 25%), which misses; yttria-stabilised zirconia's optical permittivity, 9% on 1 value (mark 10%).", "For HfO2 and its alloys alone, the sizes were off by these amounts: static permittivity −31 to +145% (8 values).", "For ZrO2 and its alloys alone, the sizes were off by these amounts: static permittivity −11 to +27% (6 values); optical permittivity +9% (1 value).", "Laboratories differ by up to about half on these permittivities. Stiffnesses, piezoelectric constants, strained films and uncompensated vacancies weren't checked against measurements.", "Against denser k-meshes, in one or two doped cells, the semilocal permittivities, stiffnesses and e33 moved by 0.2% at most, and the shears' e by under 2%, but the one k-point splits tetragonal HfO2's two equal principal values by up to 6%.", "In 16 polar cells VASP, along our DFT code's patterns of shifts, differed on average by 2.9% in the ions' part of ε33, 3.7% in e33 and 0.6% in C33.", "In 3 doped hafnias, the standard deviation between two or three quasi-random arrangements was 0 to 2% in the monoclinic phase's mean static permittivity, 1 to 5% in the polar one's, 18 to 39% in the tetragonal one's and 7 to 43% in e33.", "In 5 doped zirconias, the standard deviation between two or three quasi-random arrangements was 0 to 1% in the monoclinic phase's mean static permittivity, 1 to 10% in the polar one's, 2 to 7% in the tetragonal one's and 3 to 32% in e33."], "doubts": ["Some of these results are doubtful; see the notes after them."], "phases": {"polar orthorhombic (Pca2₁)": {"mean_static_permittivity": {"r²SCAN+rVV10": 26.5, "r²SCAN": 27.6, "PBEsol": 28.0, "LDA": 25.9}, "static_permittivity_normal_to_the_film": {"r²SCAN+rVV10": 28.6, "r²SCAN": 29.8, "PBEsol": 29.5, "LDA": 27.4}, "static_permittivity_11_22_33": {"r²SCAN+rVV10": [22.7, 28.3, 28.6], "r²SCAN": [23.2, 29.9, 29.8], "PBEsol": [24.1, 30.4, 29.5], "LDA": [22.5, 27.8, 27.4]}, "mean_optical_permittivity": {"r²SCAN+rVV10": 5.02, "r²SCAN": 4.99, "PBEsol": 5.48, "LDA": 5.47}, "e33_C_per_m2": {"r²SCAN+rVV10": -1.89, "r²SCAN": -1.75, "PBEsol": -1.8, "LDA": -2.03}, "e31_C_per_m2": {"r²SCAN+rVV10": -2.23, "r²SCAN": -2.63, "PBEsol": -2.1, "LDA": -1.59}, "e32_C_per_m2": {"r²SCAN+rVV10": -2.17, "r²SCAN": -2.21, "PBEsol": -2.06, "LDA": -1.95}, "e15_C_per_m2": {"r²SCAN+rVV10": -0.4, "r²SCAN": -0.5, "PBEsol": -0.41, "LDA": -0.29}, "e24_C_per_m2": {"r²SCAN+rVV10": 0.57, "r²SCAN": 0.55, "PBEsol": 0.61, "LDA": 0.63}, "d33f_pm_per_V": {"r²SCAN+rVV10": -5.6, "r²SCAN": -5.12, "PBEsol": -5.51, "LDA": -6.06}, "C11_C22_C33_GPa": {"r²SCAN+rVV10": [306, 341, 338], "r²SCAN": [273, 339, 342], "PBEsol": [299, 332, 328], "LDA": [344, 348, 335]}, "C23_C13_C12_GPa": {"r²SCAN+rVV10": [107, 88, 104], "r²SCAN": [107, 77, 90], "PBEsol": [107, 90, 105], "LDA": [112, 108, 127]}, "C44_C55_C66_GPa": {"r²SCAN+rVV10": [82, 75, 103], "r²SCAN": [79, 66, 96], "PBEsol": [77, 70, 98], "LDA": [82, 81, 108]}, "gap_eV": {"r²SCAN+rVV10": 4.16, "r²SCAN": 4.17, "PBEsol": 3.65, "LDA": 3.65, "HSE06": 5.23}, "lattice_constants_A": {"r²SCAN+rVV10": [5.344, 5.113, 5.079], "r²SCAN": [5.361, 5.125, 5.096], "PBEsol": [5.329, 5.103, 5.066], "LDA": [5.284, 5.067, 5.022]}, "what_explains_them_in_r²SCAN+rVV10": {"angles_deg": [90.1, 90.1, 90.0], "volume_per_cation_site_A3": 34.7, "density_g_per_cm3": 5.942, "by_element": {"Ba": {"coordination": 7.0, "bond_A": 2.609, "bader_charge_e": 1.54, "mean_born_charge_e": 2.85, "shift_against_O_pm_per_MV_per_cm": 0.62, "shift_against_O_pm_per_percent_of_strain": -2.06}, "Zr": {"coordination": 6.6, "bond_A": 2.149, "bader_charge_e": 2.69, "mean_born_charge_e": 5.35, "shift_against_O_pm_per_MV_per_cm": 1.01, "shift_against_O_pm_per_percent_of_strain": -1.33}, "O": {"coordination": 3.3, "bond_A": 2.15, "bader_charge_e": -1.35, "mean_born_charge_e": -2.68}}, "mean_stress_in_the_plane_GPa": 4.0, "anions'_mean_polar_shift_A": 0.278, "vacancies'_and_guest_anions'_sites": [{"what": "anion vacancy", "bonded_sites": ["Ba", "Zr", "Zr"], "nearest_dopant_A": 2.1}], "effective_polar_frequency_per_cm": 289, "ions'_part_of_the_permittivity_33": {"linear": 23.7, "between fields of ±1 MV/cm": 23.7}, "with_the_ions_clamped": {"e33_C_per_m2": 0.59, "C33_GPa": 400}, "ions'_part_of_e33_C_per_m2": {"linear": -2.49, "between strains of ±0.5%": -2.49}}}, "tetragonal (P4₂/nmc)": {"orientation": "It has its fourfold axis in the film's plane.", "mean_static_permittivity": {"r²SCAN+rVV10": 48.9, "r²SCAN": 38.5, "PBEsol": 35.1, "LDA": 46.0}, "static_permittivity_normal_to_the_film": {"r²SCAN+rVV10": 46.0, "r²SCAN": 41.8, "PBEsol": 39.0, "LDA": 48.0}, "static_permittivity's_principal_values": {"r²SCAN+rVV10": [20.3, 44.3, 82.1], "r²SCAN": [19.6, 40.6, 55.4], "PBEsol": [20.8, 39.0, 45.4], "LDA": [21.7, 46.1, 70.1]}, "mean_optical_permittivity": {"r²SCAN+rVV10": 4.97, "r²SCAN": 4.92, "PBEsol": 5.4, "LDA": 5.43}, "gap_eV": {"r²SCAN+rVV10": 4.44, "r²SCAN": 4.42, "PBEsol": 3.87, "LDA": 3.92, "HSE06": 5.56}, "lattice_constants_A": {"r²SCAN+rVV10": [5.344, 5.113, 5.094], "r²SCAN": [5.361, 5.125, 5.116], "PBEsol": [5.329, 5.103, 5.091], "LDA": [5.284, 5.067, 5.036]}, "share_of_Hf_and_Zr_with_eight_bonds_of_those_that_vacancies_allow": {"r²SCAN+rVV10": 0.41, "r²SCAN": 0.18, "PBEsol": 0.18, "LDA": 0.52}, "what_explains_them_in_r²SCAN+rVV10": {"angles_deg": [89.3, 89.2, 90.0], "volume_per_cation_site_A3": 34.79, "density_g_per_cm3": 5.926, "by_element": {"Ba": {"coordination": 7.3, "bond_A": 2.606, "bader_charge_e": 1.54, "mean_born_charge_e": 2.85, "shift_against_O_pm_per_MV_per_cm": 11.76}, "Zr": {"coordination": 6.2, "bond_A": 2.137, "bader_charge_e": 2.69, "mean_born_charge_e": 5.36, "shift_against_O_pm_per_MV_per_cm": 3.49}, "O": {"coordination": 3.1, "bond_A": 2.141, "bader_charge_e": -1.35, "mean_born_charge_e": -2.68}}, "mean_stress_in_the_plane_GPa": 2.9, "anions'_mean_tetragonal_shift_along_a_b_c_A": [0.32, 0.0, 0.0], "vacancies'_and_guest_anions'_sites": [{"what": "anion vacancy", "bonded_sites": ["Ba", "Zr", "Zr", "Zr"], "nearest_dopant_A": 2.1}], "effective_polar_frequency_per_cm": 202, "ions'_part_of_the_permittivity_33": {"linear": 40.9, "between fields of ±1 MV/cm": 79.4}}}, "monoclinic (P2₁/c)": {"orientation": "It has its long axis (when stress-free) along the film's normal and its twofold axis in the film's plane.", "mean_static_permittivity": {"r²SCAN+rVV10": 20.9, "r²SCAN": 21.6, "PBEsol": 21.9, "LDA": 20.4}, "static_permittivity_normal_to_the_film": {"r²SCAN+rVV10": 17.5, "r²SCAN": 18.1, "PBEsol": 18.2, "LDA": 16.9}, "static_permittivity's_principal_values": {"r²SCAN+rVV10": [17.1, 22.8, 23.0], "r²SCAN": [17.7, 23.2, 24.0], "PBEsol": [17.8, 23.9, 24.0], "LDA": [16.6, 22.1, 22.5]}, "mean_optical_permittivity": {"r²SCAN+rVV10": 4.9, "r²SCAN": 4.86, "PBEsol": 5.31, "LDA": 5.3}, "gap_eV": {"r²SCAN+rVV10": 4.18, "r²SCAN": 4.15, "PBEsol": 3.61, "LDA": 3.63, "HSE06": 5.25}, "lattice_constants_A": {"r²SCAN+rVV10": [5.344, 5.113, 5.248], "r²SCAN": [5.361, 5.125, 5.284], "PBEsol": [5.329, 5.103, 5.256], "LDA": [5.284, 5.067, 5.204]}, "what_explains_them_in_r²SCAN+rVV10": {"angles_deg": [98.7, 90.1, 90.0], "volume_per_cation_site_A3": 35.44, "density_g_per_cm3": 5.818, "by_element": {"Ba": {"coordination": 5.9, "bond_A": 2.566, "bader_charge_e": 1.54, "mean_born_charge_e": 2.89, "shift_against_O_pm_per_MV_per_cm": 0.62}, "Zr": {"coordination": 6.6, "bond_A": 2.147, "bader_charge_e": 2.68, "mean_born_charge_e": 5.28, "shift_against_O_pm_per_MV_per_cm": 0.52}, "O": {"coordination": 3.4, "bond_A": 2.148, "bader_charge_e": -1.34, "mean_born_charge_e": -2.64}}, "mean_stress_in_the_plane_GPa": 3.1, "vacancies'_and_guest_anions'_sites": [{"what": "anion vacancy", "bonded_sites": ["Ba", "Zr", "Zr"], "nearest_dopant_A": 2.1}], "effective_polar_frequency_per_cm": 330, "ions'_part_of_the_permittivity_33": {"linear": 12.8, "between fields of ±1 MV/cm": 12.8}}}}, "changes": {"from": "ZrO2 with Ba on 3.12% of the cation sites and compensating vacancies on 1.56% of the O sites, as a (001) film at 0% biaxial strain", "the polar phase's static permittivity normal to the film": {"r²SCAN+rVV10": 0.9, "r²SCAN": 1.2, "PBEsol": 1.0, "LDA": 0.6, "methods_agree_on_the_sign": "yes"}, "the polar phase's e33, in C/m²": {"r²SCAN+rVV10": -0.28, "r²SCAN": -0.33, "PBEsol": -0.28, "LDA": -0.22, "methods_agree_on_the_sign": "yes"}, "the polar phase's d33 with its plane clamped, in pm/V": {"r²SCAN+rVV10": -1.0, "r²SCAN": -1.11, "PBEsol": -1.03, "LDA": -0.88, "methods_agree_on_the_sign": "yes"}, "the tetragonal phase's static permittivity normal to the film, with its fourfold axis in the film's plane": {"r²SCAN+rVV10": -20.5, "r²SCAN": -3.1, "PBEsol": -19.0, "LDA": -11.3, "methods_agree_on_the_sign": "yes", "note": "In at least one method the other case's tetragonal cell is far from its pure phase."}, "the monoclinic phase's static permittivity normal to the film, with its long axis (when stress-free) along the film's normal and its twofold axis in the film's plane": {"r²SCAN+rVV10": 0.5, "r²SCAN": 0.6, "PBEsol": 0.6, "LDA": 0.4, "methods_agree_on_the_sign": "yes"}}, "r²SCAN+rVV10_structure_of_the_polar_phase": {"cell_A": [[10.689, 0.0, 0.0], [0.0, 10.226, 0.0], [-0.022, -0.022, 10.159]], "fractional_positions": {"Ba": "0.0081 0.0286 0.0124", "Zr": "0.9813 0.9899 0.5003; 0.0126 0.7598 0.7552; 0.0132 0.7546 0.2480; 0.9832 0.4841 0.9972; 0.9817 0.4977 0.5030; 0.0146 0.2604 0.7400; 0.0086 0.2670 0.2707; 0.7669 0.9894 0.7487; 0.7618 0.9887 0.2502; 0.7398 0.7600 0.0019; 0.7341 0.7585 0.5007; 0.7641 0.4900 0.7510; 0.7630 0.4925 0.2479; 0.7275 0.2557 0.9987; 0.7287 0.2544 0.4979; 0.4853 0.9875 0.9991; 0.4819 0.9882 0.5011; 0.5171 0.7561 0.7509; 0.5145 0.7564 0.2502; 0.4890 0.4944 0.9990; 0.4834 0.4919 0.4976; 0.5154 0.2561 0.7471; 0.5118 0.2559 0.2498; 0.2638 0.9855 0.7533; 0.2640 0.9864 0.2546; 0.2376 0.7523 0.9980; 0.2305 0.7570 0.5010; 0.2649 0.4939 0.7452; 0.2626 0.4905 0.2468; 0.2533 0.2623 0.9873; 0.2359 0.2545 0.4968", "O": "0.8618 0.8529 0.8702; 0.8841 0.8547 0.6240; 0.8628 0.8577 0.3783; 0.8757 0.8407 0.1325; 0.9322 0.5867 0.8224; 0.8152 0.5922 0.5730; 0.9297 0.5888 0.3235; 0.8150 0.5821 0.0683; 0.8629 0.3504 0.8744; 0.8841 0.3596 0.6229; 0.8607 0.3569 0.3766; 0.8902 0.3470 0.1254; 0.9263 0.0954 0.7833; 0.8093 0.0850 0.5540; 0.9343 0.0881 0.3069; 0.7923 0.0941 0.0766; 0.6142 0.8916 0.8765; 0.6336 0.8907 0.6249; 0.6110 0.8900 0.3755; 0.6328 0.8910 0.1256; 0.6811 0.6552 0.8212; 0.5654 0.6569 0.5703; 0.6811 0.6556 0.3218; 0.5682 0.6572 0.0731; 0.6126 0.3921 0.8727; 0.6349 0.3902 0.6241; 0.6106 0.3911 0.3739; 0.6353 0.3897 0.1250; 0.6765 0.1551 0.8199; 0.5630 0.1557 0.5710; 0.6762 0.1570 0.3204; 0.5503 0.1604 0.0686; 0.3689 0.8542 0.8765; 0.3833 0.8567 0.6274; 0.3628 0.8529 0.3773; 0.3898 0.8593 0.1261; 0.4315 0.5931 0.8226; 0.3170 0.5921 0.5711; 0.4294 0.5880 0.3179; 0.3169 0.5850 0.0705; 0.3691 0.3602 0.8669; 0.3866 0.3558 0.6191; 0.3597 0.3556 0.3689; 0.3883 0.3582 0.1197; 0.4233 0.0957 0.8271; 0.3133 0.0898 0.5729; 0.4279 0.0899 0.3232; 0.2910 0.0872 0.0714; 0.1277 0.8791 0.8702; 0.1311 0.8949 0.6240; 0.1109 0.8900 0.3763; 0.1490 0.8664 0.1365; 0.1793 0.6495 0.8232; 0.0661 0.6581 0.5764; 0.1812 0.6516 0.3285; 0.0711 0.6386 0.0792; 0.1180 0.3884 0.8755; 0.1378 0.3906 0.6231; 0.1130 0.3977 0.3769; 0.1340 0.3524 0.1239; 0.1726 0.1512 0.8289; 0.0626 0.1651 0.5563; 0.1763 0.1550 0.3172"}}, "notes_on_the_results": {"doubts": ["In every method the tetragonal cell has distorted with the cell's own period, and only 18 to 52% of the Hf and Zr that could have eight bonds keep them. That can halve its permittivity.", "The tetragonal phase's ions don't respond linearly to fields of ±1 MV/cm in r²SCAN+rVV10, so its linear values may hold only for much smaller ones."]}, "run_times": ["one phase's search with PET-MAD, and its r²SCAN+rVV10 relaxations in our DFT code, 3 runs (95 atoms): 400 to 775 s each on 4 vCPUs (AMD EPYC).", "one phase's search with PET-MAD, and its r²SCAN+rVV10 relaxations in our DFT code, 3 runs (95 atoms): 798 to 1,360 s each on 8 vCPUs (AMD EPYC).", "one phase's r²SCAN+rVV10 relaxations in our DFT code as a clamped film, with starts and steps from PET-MAD, 3 runs (95 atoms): 142 to 419 s each on 8 vCPUs (AMD EPYC, Intel Xeon).", "r²SCAN+rVV10 relaxations and responses to fields and strains, for 3 phases, in our DFT code (95 atoms): 6,485 s on 16 vCPUs (Intel Xeon).", "the phases relaxed again in r²SCAN, in our DFT code, with steps from PET-MAD (95 atoms): 215 s on 8 vCPUs (Intel Xeon).", "r²SCAN relaxations and responses to fields and strains, for 3 phases, in our DFT code (95 atoms): 2,439 s on 16 vCPUs (Intel Xeon 6975P-C).", "the phases relaxed again in PBEsol, in our DFT code, with steps from PET-MAD (95 atoms): 563 s on 8 vCPUs (AMD EPYC 9755).", "PBEsol relaxations and responses to fields and strains, for 3 phases, in our DFT code (95 atoms): 821 s on 16 vCPUs (AMD EPYC).", "the phases relaxed again in LDA, in our DFT code, with steps from PET-MAD (95 atoms): 148 s on 8 vCPUs (Intel Xeon).", "LDA relaxations and responses to fields and strains, for 3 phases, in our DFT code (95 atoms): 1,252 s on 16 vCPUs (Intel Xeon 6975P-C).", "HSE06 single points in our DFT code, with a search for lower electronic states (95 atoms): 1,657 s on 16 vCPUs (Intel Xeon)."]}